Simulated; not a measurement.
{"series": "Core levels after a step on TiN(111), with a full layer of O in the places of the next N, and H on one O in three: HfL₄ binds at O–H and loses L as HL", "what_changes": "the ligand L", "about": "These values are gathered from the members' own records, and the series may have further members that aren't given here. A pair of members is compared in the methods that have both. The methods disagree on it if two put it in opposite orders, each by more than any stated margin, and it's otherwise too close to tell if one is within that margin. Signs are counted likewise. A percentage is null where the mean size is within the margin. Agreement between methods doesn't show that they're right.", "quantities": [{"quantity": "Hf 4f7/2 binding energy from the Fermi level, in eV", "methods_and_checks": ["Plane-wave PAW DFT in VASP 6.6.1, as the difference of total energies with and without a core hole, corrected on a surface for the hole's periodic images. Each functional takes the same structure, which r²SCAN+rVV10 in our DFT code relaxed, mostly from a learned potential's proposal. Each element's binding energies are tied to one measured line, so the functionals' agreement on their size shows little, and it's their changes between members that test them. The runs have a frozen core, and on our test molecules r²SCAN's 2p shifts of Al, Si, P and S were on average 6 to 7% larger than all-electron PySCF's, by up to 0.6 eV, and some metals' were off by as large a share or more. A small shift whose initial- and final-state parts nearly cancel can be off by a larger one. A member with unlike atoms of an element gives the sort that its note names. Unless the quantity names an element, that atom can be of another element from one member to the next, as the one that binds comes first. Outside metals each face has its own zero, its vacuum level, so a change of binding energy between faces includes that of their potentials, and spectra wouldn't show it as it stands. Members can differ in their site and coverage, and their own records have the known errors."], "members": [{"member": "Cl", "note": "4f7/2 of Hf in Cl3Hf, bonded to 3 Cl, and to 3 O of the surface; its sort is unchecked against measurements", "r²SCAN": 16.81, "RPBE": 16.55, "PBEsol": 16.4}, {"member": "NMe₂", "note": "4f7/2 of Hf in C6H18HfN3, bonded to 3 N, and to O of the surface; its own record has a doubt; its sort is unchecked against measurements. With a hole in every cell the work function is under 2 eV, so the species probably draws too many electrons.", "r²SCAN": 16.07, "RPBE": 15.91, "PBEsol": 15.73}], "agreement": {"margin": 0.1, "all methods": {"on_each_member's_sign": {"agree": 2, "disagree": 0}, "on_each_pair's_order": {"agree": 1, "disagree": 0}}, "RPBE against r²SCAN": {"on_each_member's_sign": {"agree": 2, "disagree": 0}, "on_each_pair's_order": {"agree": 1, "disagree": 0}, "mean_difference": -0.21, "mean_absolute_difference_as_percent_of_the_mean_size": 1.3, "mean_absolute_difference_in_changes_between_members_as_percent_of_their_mean_size": 13.5}, "PBEsol against r²SCAN": {"on_each_member's_sign": {"agree": 2, "disagree": 0}, "on_each_pair's_order": {"agree": 1, "disagree": 0}, "mean_difference": -0.375, "mean_absolute_difference_as_percent_of_the_mean_size": 2.3, "mean_absolute_difference_in_changes_between_members_as_percent_of_their_mean_size": 9.5}}}]}